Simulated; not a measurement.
{"formula": "Pd5Cu2Te", "space_group": "I4/mmm", "property": "electric field gradients and quadrupole couplings", "method": {"name": "r²SCAN", "program": "our DFT code", "known_error": "In our tests on 74 crystals, 83 quadrupole couplings of various elements lay typically 10% from the measured ones, and within 25% four times in five, though small ones can be far off."}, "notes": ["The gradients are for atoms at rest. Vzz is the tensor's principal value of largest size. A coupling is the size of eQVzz/h, for the isotope's tabulated quadrupole moment Q (Stone, IAEA, INDC(NDS)-0833, 2021). A site's number counts its element's sites in the structure's order.", "Spin–orbit coupling is left out, which can move the gradients at and beside Te. In our tests it moved some heavy elements' by next to nothing, and Bi's in Bi₂Se₃ by over half."], "caution": "Some of these results are doubtful; see the notes after them.", "structure": {"cell": {"a": 5.708, "c": 7.349}, "sites": [["Pd", "2a", 0, 0, 0], ["Pd", "8f", 0.25, 0.25, 0.25], ["Cu", "4c", 0, 0.5, 0], ["Te", "2b", 0, 0, 0.5]], "relaxed_in": "r²SCAN", "starting_structure": "a calculated one from the Alexandria database"}, "values": {"sites": {"Pd1": {"Vzz_1e21_V_per_m2": 2.1, "asymmetry": 0.0, "isotope": "105Pd", "quadrupole_coupling_size_MHz": 33.5, "highest_NQR_line_MHz": 10.0}, "Pd2": {"Vzz_1e21_V_per_m2": 7.52, "asymmetry": 0.22, "isotope": "105Pd", "quadrupole_coupling_size_MHz": 120, "highest_NQR_line_MHz": 35.6}, "Cu": {"Vzz_1e21_V_per_m2": 3.22, "asymmetry": 0.41, "Vzz_axis": "at right angles to c (towards a neighbouring Te)", "isotope": "63Cu", "quadrupole_coupling_size_MHz": 17.1, "highest_NQR_line_MHz": 8.79}, "Te": {"Vzz_1e21_V_per_m2": -6.76, "asymmetry": 0.0}}}, "ground_state": {"method": "r²SCAN", "program": "our DFT code", "energy_above_hull_meV_per_atom": 57, "magnetic_order": "none"}, "notes_on_the_results": {"notes": ["By Löwdin's projections, Cu's d orbitals hold 9.83 electrons, and dxy + dx²−y² − (dxz + dyz)/2 − dz² is +0.01, with z along the axis of Vzz. These counts move charge from anions to cations, so they compare only between sites with like neighbours, and to about 0.03 electron. A positive imbalance makes Vzz more positive, but uneven p orbitals, which aren't counted, often outweigh it.", "The gradient at Pd1 and Pd2 is what is left of large parts that cancel. In our repeats of gradients over 0.3 × 10²¹ V/m² that passed our other checks, our DFT code's and VASP's sizes differed by over a quarter at 3 of 36 sites of Pd and 12 of 55 of Pt.", "At Pd1, Pd2 and Te, a coarser mesh of k-points may change the gradient by up to a quarter, or by 0.04 × 10²¹ V/m² where it is small."]}, "run_times": {"this_property": ["Our DFT code, r²SCAN single point with electric field gradients (8 atoms, 15×15×15 k-mesh): 16 s on 16 vCPUs (AMD EPYC).", "Our DFT code, r²SCAN single point with electric field gradients (8 atoms, 1,536 k-points): 40 s on 4 vCPUs (AMD EPYC).", "Our DFT code, r²SCAN single point (8 atoms, 9×9×9 k-mesh): 29 s on 4 vCPUs (AMD EPYC).", "Together these used 8.9 vCPU-minutes."]}}